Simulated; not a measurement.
{"formula": "BaBi2F12", "space_group": "P1", "property": "large polarons", "method": {"name": "r²SCAN+rVV10, by Fröhlich's model and Feynman's solution of it, from the band masses, the Born charges and the vibrations at Γ, with the response to a field in r²SCAN", "program": "dft", "known_error": "In our tests on six simple semiconductors and halides, the electrons' coupling lay within 20% of the value that follows from measurements in five (listed by Devreese, arXiv:cond-mat/0004497) and was half of it in CuCl (whose measured phonon we took from memory), and holes, edges of d or f bands and compounds of Pb, Bi or Po weren't tested."}, "notes": ["Spin–orbit coupling is left out. Where an edge is made of the levels of Bi, other than s levels, it can change that carrier's mass severalfold, and the other values change with the mass.", "Masses are in electron masses, at the polar phonons' energy from each band edge, and α is the Fröhlich coupling. The model leaves out short-range forces, which can trap a carrier whatever its α.", "Here k is in the reciprocal vectors of the cell that is given.", "The remaining notes are on the crystal's structure and ground state.", "The gap of a halide in r²SCAN+rVV10 is typically 25 to 35% too narrow, by our tests."], "caution": "Some of these results are doubtful; see the notes after them.", "values": {"electron_frohlich_coupling": 6.68, "electron_polaron_binding_meV": null, "electron_polaron_mass_m_e": null, "hole_frohlich_coupling": 27.3, "hole_polaron_binding_meV": null, "hole_polaron_mass_m_e": null, "mean_longitudinal_polar_phonon_meV": 29}, "structure": {"cell": {"a": 5.146, "b": 5.701, "c": 9.095, "alpha": 96.28, "beta": 106.34, "gamma": 111.84}, "sites": [["Ba", "1a", 0, 0, 0], ["Bi", "1a", 0.1067, 0.4626, 0.6428], ["Bi", "1a", 0.4052, 0.6824, 0.2594], ["F", "1a", 0.0565, 0.5324, 0.0448], ["F", "1a", -0.0374, 0.7095, 0.7344], ["F", "1a", 0.1571, 0.3484, 0.299], ["F", "1a", 0.1838, 0.8957, 0.2893], ["F", "1a", 0.3108, 0.242, 0.6054], ["F", "1a", 0.3335, 0.7332, 0.5474], ["F", "1a", 0.4583, 0.6444, 0.8506], ["F", "1a", 0.5497, 0.4571, 0.1471], ["F", "1a", 0.5759, -0.0472, 0.1396], ["F", "1a", 0.7801, 0.8366, 0.4402], ["F", "1a", 0.7436, 0.3163, 0.4512], ["F", "1a", 0.9037, 0.206, 0.7565]], "relaxed_in": "r²SCAN+rVV10", "starting_structure": "a guess, made by putting other elements into another crystal's structure, and relaxing or resizing it with learned potentials"}, "ground_state": {"method": "r²SCAN+rVV10", "program": "dft", "energy_above_hull_meV_per_atom": 38, "magnetic_order": "none"}, "notes_on_the_results": {"notes": ["ε∞ is 2.42 and ε₀ is 7.17, and 1/ε∞ − 1/ε₀, as a mean over directions, is 0.271. The longitudinal polar modes that screen most lie between 13 and 73 meV. One mean stands for them only roughly.", "Electrons, at Γ: the conductivity mass is 1.2, and α uses ⟨√m⟩² = 1.2. Summed over the polar modes, α is 6.68, and with a mean phonon of 29 meV the length √(ħ/2mω) is 10.5 Å. The polaron is bound by 223 meV, and its mass is 14. The polaron's binding and mass count as no value, since so strongly coupled a carrier may well trap itself and hop, which a large polaron's model doesn't describe.", "Holes, at the zone-boundary point k = (0.5, 0, −0.5): the conductivity mass is 13, and α uses ⟨√m⟩² = 19. Summed over the polar modes, α is 27.27, and with a mean phonon of 29 meV the length √(ħ/2mω) is 2.6 Å. The polaron is bound by 2400 meV, and its mass is 800000. With the band's anisotropy, the coupling is taken to add to the polaron's mass as α = 42.19 would in a round band. By direction and band, the masses run from about 4.3 to 250 or more, so one mass stands for them only roughly. The polaron's binding and mass count as no value, since so strongly coupled a carrier may well trap itself and hop, which a large polaron's model doesn't describe.", "The remaining notes are on the crystal's structure and ground state.", "The crystal's relaxation moved far from the starting structure.", "The crystal lies 38 meV per atom above another structure of this formula, one built by analogy with a form of AgBi₂F₁₂, in space group P-1."]}, "run_times": {"this_property": ["r²SCAN+rVV10 finite-difference Γ-point phonons with their ground state (15 atoms, 48 k-points): 8.3 min on 16 vCPUs (Intel Xeon).", "r²SCAN DFPT permittivity and Born charges with their ground state (15 atoms, 48 k-points, further k-points of its own for the field's response): 43 s on 16 vCPUs (Intel Xeon).", "r²SCAN+rVV10 single point with band energies, 2 runs (15 atoms, 48 k-points, bands at 189 k-points): 26 to 32 s each on 16 vCPUs (Intel Xeon).", "Together these used 2.7 vCPU-hours."]}}